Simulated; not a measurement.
{"formula": "HoNi5Ge3", "space_group": "Pnma", "property": "Bader charges", "method": {"name": "r²SCAN, with Bader's analysis of the density", "program": "our DFT code", "known_error": "In our tests on ten compounds of lanthanides with 4f in the core, our DFT code's charge on the lanthanide was 0.03 to 0.08 e higher than VASP's, and no other element's differed by more."}, "notes": ["Sites are numbered by element in the order of the structure's list, and are given only where an element's atoms differ by 0.05 e or more.", "A Bader charge is not an oxidation state: in a salt it's usually smaller, and in an alloy it also counts how the atoms share the space.", "Our own script averages the atoms' charges, and gives any maximum of the density on a bond between two like atoms of a non-metal or metalloid to those atoms.", "Electrons between the atoms, as in an electride, count as an atom's unless the density has a maximum there.", "The remaining notes are on the crystal's structure and ground state.", "Ho is calculated as trivalent, with its 4f electrons held in the core, so their moment and levels are left out. Its PAW file is pslibrary's, regenerated with an added f projector that was set by agreement with VASP."], "structure": {"cell": {"a": 18.894, "b": 3.82, "c": 6.775}, "sites": [["Ho", "4c", 0.1452, 0.25, 0.1213], ["Ni", "4c", 0.0132, 0.25, 0.3827], ["Ni", "4c", 0.1123, 0.25, 0.6431], ["Ni", "4c", 0.2923, 0.25, 0.9271], ["Ni", "4c", 0.3001, 0.25, 0.3125], ["Ni", "4c", 0.4956, 0.25, 0.6338], ["Ge", "4c", 0.2367, 0.25, 0.6186], ["Ge", "4c", 0.4136, 0.25, 0.9083], ["Ge", "4c", 0.4245, 0.25, 0.3519]], "relaxed_in": "r²SCAN", "starting_structure": "a calculated one from the Materials Project"}, "values": {"mean_charges_e": {"Ho": 1.64, "Ni": -0.2, "Ge": -0.21}, "charges_of_unlike_sites_e": {"Ni1": -0.2, "Ni2": -0.03, "Ni3": -0.33, "Ni4": -0.26, "Ni5": -0.18, "Ge1": -0.24, "Ge2": -0.18, "Ge3": -0.22}, "mean_basin_volumes_Å3": {"Ho": 15.0, "Ni": 12.4, "Ge": 15.0}}, "ground_state": {"method": "r²SCAN", "program": "our DFT code", "energy_above_hull_meV_per_atom": 0, "magnetic_order_without_4f_moments": "none"}, "run_times": {"this_property": ["Our DFT code, r²SCAN single point with Bader charges (36 atoms, 180 k-points): 3.2 min on 16 vCPUs (Intel Xeon)."]}}